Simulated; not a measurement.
{"formula": "CaGe2O5", "space_group": "P-1", "property": "point defect", "of": {"defect": "Al on Ge's site", "site": ["Ge", "1a", 0, 0, 0]}, "method": {"name": "HSE06 supercell at one k-point, with the atoms held where r²SCAN left them after a search in PBEsol, and corrected for its size", "program": "VASP 6.6.1, with our DFT code for the band gap and the permittivities, and pydefect 0.10.1 for the correction", "known_error": "Only two deep acceptors' levels were checked, which were 0.06 and 0.13 eV deeper than measured; it binds localised holes less deeply than our study in r²SCAN, by up to 2 eV in the widest gaps."}, "notes": ["Only the nearest neighbours are listed, so longer bonds may be left out.", "The remaining notes are on the crystal's structure and ground state.", "The gap in r²SCAN is typically 20 to 30% too narrow, by our tests."], "caution": "Some of these results are doubtful; see the notes after them.", "values": {"host_band_gap_eV": 4.62, "stable_charges": [0, -1], "further_charges_may_be_stable": true, "transition_levels": [{"charges": "0/-1", "above_valence_band_eV": 1.18, "below_conduction_band_eV": 3.44}]}, "structure": {"cell": {"a": 5.424, "b": 5.536, "c": 6.882, "alpha": 105.19, "beta": 101.96, "gamma": 106.73}, "sites": [["Ca", "2i", 0.3387, 0.6807, 0.2308], ["Ge", "1a", 0, 0, 0], ["Ge", "1b", 0, 0, 0.5], ["Ge", "2i", 0.3113, 0.6807, 0.7421], ["O", "2i", 0.068, 0.9299, 0.2459], ["O", "2i", 0.0787, 0.6851, 0.8849], ["O", "2i", 0.2597, 0.3571, 0.5812], ["O", "2i", 0.3, 0.8867, 0.589], ["O", "2i", 0.3777, 0.2346, 0.0656]], "relaxed_in": "r²SCAN", "starting_structure": "a measured one from the Crystallography Open Database"}, "ground_state": {"method": "r²SCAN", "program": "our DFT code", "energy_above_hull_meV_per_atom": 0, "magnetic_order": "none"}, "notes_on_the_results": {"notes": ["Charges from +1 to −1 were calculated, in a supercell of 80 atoms whose images lie 9.9 Å apart. There, at one mean-value k-point, away from Γ, VASP relaxed ten defect structures with PBEsol, and then, with r²SCAN, the best at each charge that the defect held. A relaxation stops, often at its first step in the second functional, once it is predicted to gain under 4 meV more in the first or 8 meV in the second, and that gain is counted. One that runs out of steps may have up to 50 meV left. The size correction (after Kumagai and Oba) uses a static permittivity of 10.7 to 12.1 by axis. Of three sites it is on the one that is lowest at a charge of −1, by 0.00 and 0.07 eV in PBEsol. Its other charges were started only there, and on another site its levels may differ.", "VASP then ran HSE06 on three of the defect's structures and on the perfect cell, with the atoms held. Those are the states that were stable in r²SCAN or might become so, and the hybrid hasn't tested any other charge. The valence-band top is the perfect cell's highest level, moved by r²SCAN's step from its k-point to the true top, and the gap of 4.6 eV is HSE06's by our DFT code.", "As the Fermi level rises through the gap, the defect's charge goes from 0 to −1. (0/−1) lies 1.18 eV above the valence-band top and 3.44 eV below the conduction-band bottom. No positive state was found to be stable in the gap (but no starting structure put a second hole into the first one's distortion).", "Counting from the valence-band top, the study from r²SCAN's energies, in the same gap, has (0/−1) at 1.67 eV. That study's energy at a charge of 0 isn't plain r²SCAN's, whose self-interaction tends to spread a carrier. The trapped hole's energy is taken from its orbital, as calculated in the same structure without that carrier.", "At a charge of −1, it has 6 O at 1.81 to 1.99 Å, where Ge had 6 O at 1.82 to 1.97 Å. At a charge of 0, with one unpaired electron and 77% of the atoms' spin on one O, it has 6 O at 1.78 to 1.95 Å, where Ge had 6 O at 1.82 to 1.97 Å.", "With self-interaction taken out, the study in r²SCAN traps a hole 1.67 eV from the valence-band top, at a charge of 0. Methods can differ by half an eV or more on such a carrier, even on one structure.", "HSE06 often makes so wide a gap too narrow, by a few tenths of an eV or, in the widest, by over 2 eV, so levels may lie further from one edge or both than is given, and one just inside the true gap may be missed.", "Another form of this crystal is 2 meV per atom lower, so this one may be unstable to a distortion that this supercell can't hold."]}, "run_times": {"this_property": ["Our DFT code, r²SCAN single point (16 atoms, 60 k-points): 7 s on 4 vCPUs (AMD EPYC).", "Our DFT code, HSE06 single point with band energies (16 atoms, 36 k-points, bands at 1 k-point): 27 s on 16 vCPUs (AMD EPYC).", "Our DFT code, r²SCAN single point with band energies (16 atoms, 120 k-points, bands at 4 k-points): 8 s on 16 vCPUs (AMD EPYC).", "Our DFT code, r²SCAN DFPT Γ-point phonons, permittivity and Born charges with their ground state (16 atoms, 60 k-points, 60-point k-mesh for the density and further k-points of its own for the field's response): 38 s on 16 vCPUs (AMD EPYC).", "pydefect, finite-size charge corrections, 17 runs: 2 to 5 s each on 4 vCPUs (AMD EPYC), summing to 55 s.", "Its runs, timed or not, include those on the perfect crystal, and the semilocal search for the defect's structures."]}}